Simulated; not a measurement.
{"formula": "CuAsBrCl6", "space_group": "P1", "property": "magnetic ground state among collinear orders", "method": {"name": "r²SCAN+rVV10", "program": "dft", "known_error": "On insulators without a U in our tests, it told rightly whether a magnet has a net moment or is an antiferromagnet in 124 of 135, missed measured ordered moments by 0.4 μB on average, and gave an order to 9 of 22 that really have none. Its competing phases and elements may have used any of our builds. Put on one zero, their energies agreed within 0.13 meV per atom in nine of ten, but about one magnetic run in fifty ended in another state."}, "notes": ["The moments are spins alone, and a site's is that within a sphere whose radius is about 0.4 of its atom's shortest bond.", "A label such as Cl1 counts that element's sites, in the structure's order.", "Without a U, the gap in r²SCAN+rVV10 of a compound with moments on an open d shell can be several times too narrow."], "caution": "Some of these results are doubtful; see the notes after them.", "values": {"magnetic_order": "antiferromagnetic", "kind_of_order_is_decided_in_this_method": true, "net_moment_μB_per_formula_unit": 0.0, "site_moments_μB": {"Cu": [0.54, -0.54], "Cl1": [0.08, -0.08], "Cl2": [0.08, -0.08], "Cl5": [0.09, -0.09], "Cl6": [0.07, -0.07]}, "list_of_orders": [{"order": "the ground state's order (spins opposed in all of the Cu–Cu pairs at 6.79 Å, half at 6.88 Å, all at 6.92 Å and all at 7.23 Å)", "energy_meV_per_magnetic_atom": -4.0}, {"order": "spins opposed in all of the Cu–Cu pairs at 6.79 Å, half at 6.88 Å, none at 6.92 Å and none at 7.23 Å", "energy_meV_per_magnetic_atom": -3.8}, {"order": "spins opposed in all of the Cu–Cu pairs at 6.79 Å, half at 6.88 Å, all at 6.92 Å and none at 7.23 Å", "energy_meV_per_magnetic_atom": -2.6}, {"order": "spins opposed in all of the Cu–Cu pairs at 6.79 Å, half at 6.88 Å, none at 6.92 Å and all at 7.23 Å", "energy_meV_per_magnetic_atom": -2.2}, {"order": "parallel spins", "energy_meV_per_magnetic_atom": 0}]}, "structure": {"cell": {"a": 6.795, "b": 6.886, "c": 7.235, "alpha": 105.11, "beta": 105.24, "gamma": 119.65}, "sites": [["Cu", "1a", 0, 0, 0], ["As", "1a", 0.644, 0.4068, 0.0331], ["Br", "1a", 0.8503, 0.1151, 0.4891], ["Cl", "1a", 0.0826, 0.8203, 0.2013], ["Cl", "1a", 0.214, -0.0402, 0.8245], ["Cl", "1a", 0.4638, 0.5738, 0.9227], ["Cl", "1a", 0.6191, 0.4627, 0.3327], ["Cl", "1a", 0.7122, -0.0218, 0.7271], ["Cl", "1a", 0.9952, 0.2717, 0.252]], "relaxed_in": "r²SCAN+rVV10", "starting_structure": "a calculated one from the Alexandria database"}, "ground_state": {"method": "r²SCAN+rVV10", "program": "dft", "energy_above_hull_meV_per_atom": 80}, "notes_on_the_results": {"notes": ["By their coarse meshes of k-points, the list's energies can be several meV off.", "The crystal's relaxation moved far from the starting structure.", "Spins are opposed in all of the Cu–Cu pairs at 6.79 Å and in half at 6.88 Å. The spins form alternating (−1 1 1) layers, 4.3 Å apart. With its spins parallel, the net moment is 1.00 μB per formula unit, which counts the spin outside the spheres too.", "This is the lowest state found from 13 collinear starts. The list's distances and energies, per Cu, are from rougher runs with fewer k-points, on the structure relaxed from parallel spins. With the full k-points, and relaxed only where that promised a gain, this state lies 4.0 meV per Cu below parallel spins. Relaxing this order promised next to no gain, so its structure is the one to which the parallel start relaxed. The list leaves out further states, from −1.7 up."]}}